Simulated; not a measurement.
{"formula": "NaCu2AsS4", "space_group": "I-42m", "property": "refractive index and optical absorption", "method": {"name": "r²SCAN by independent particles, moved to HSE06's gap, without excitons, local fields, phonons or spin–orbit coupling", "program": "dft", "known_error": "In our tests on 54 crystals with direct gaps over 1.2 eV, it missed the refractive index measured below the gap by 3% on average, while Abbe numbers were about a quarter too high, and absorption near the edge was often only half the measured."}, "notes": ["The onsets share the error of HSE06's gap. In our tests on 80 compounds of Cu or Ag, HSE06 missed the measured gap by 0.35 eV on average, and was usually too narrow.", "The remaining notes are on the crystal's structure and ground state.", "r²SCAN puts Cu's and Ag's filled d levels too high, so such a compound's gap is typically 0.6 to 1.1 eV too narrow, and can close."], "caution": "Some of these results are doubtful; see the notes after them.", "values": {"refractive_index_at_long_wavelengths": 2.68, "electronic_permittivity": 7.18, "refractive_index_at_589_nm": 3.36, "refractive_index_at_589_nm_by_polarisation": {"across c": 3.35, "along c": 3.37}, "birefringence_at_long_wavelengths": 0.036, "birefringence_at_589_nm": 0.02, "abbe_number": null, "onset_of_direct_absorption_at_1_per_μm_eV": 2.04, "onset_above_band_gap_eV": 0.07, "onset_of_direct_absorption_at_10_per_μm_eV": 2.31, "direct_absorption_at_589_nm_per_μm": 2.6, "efficiency_of_an_ideal_solar_cell_0.5_μm_thick_by_direct_absorption_percent": 21.3}, "structure": {"cell": {"a": 5.801, "c": 9.525}, "sites": [["Na", "2a", 0, 0, 0], ["Cu", "4d", 0, 0.5, 0.25], ["As", "2b", 0, 0, 0.5], ["S", "8i", 0.2147, 0.2147, 0.3597]], "relaxed_in": "r²SCAN", "starting_structure": "a guess, made by putting other elements into a known structure and scaling its cell"}, "ground_state": {"method": "r²SCAN", "program": "dft", "energy_above_hull_meV_per_atom": 41, "magnetic_order": "none"}, "notes_on_the_results": {"notes": ["Every transition is moved up by 0.92 eV, which makes the least direct gap 2.00 eV, as in HSE06. The band gap in HSE06 is 1.97 eV, and without phonons nothing is absorbed between the two.", "The transition across r²SCAN's least direct gap, at Γ, is allowed: its Kane energy 2|p|²/m is 1.55 eV, as a mean over polarisations (0.00 across c and 4.7 along c).", "Some polarisation reaches 1 per μm at 2.00 eV, and at 2.09 eV all of them do, a spread of 0.09 eV. By axis, it is first reached at 2.09 eV across c and 2.00 eV along c.", "Up to 9 eV, the mean ε₂, smoothed by 0.1 eV, has peaks of 8.8 at 2.7 eV, 8.3 at 4.4 eV, 5.7 at 5.9 eV and 7.9 at 8.0 eV.", "Light of 589 nm lies above the direct gap, so the index there is the real part of a complex one, which we haven't tested and which can change fast with the wavelength. The mean index rises by 0.5289 from 656 to 486 nm, for an Abbe number of 4.5, which doesn't count, since the crystal absorbs at or near those wavelengths.", "Sunlight (AM1.5G) offers 15.2 mA/cm² above the band gap of 1.97 eV, of which a film 500 nm thick on a mirror, with no reflection at its front, absorbs 13.8. With only the radiative loss of a perfect absorber with that gap, a film's efficiency would be 21.3%."]}, "run_times": {"this_property": ["HSE06 single point with band energies (8 atoms, 5×5×5 k-mesh, bands at 6 k-points): 30 s on 16 vCPUs (AMD EPYC).", "r²SCAN single point with independent-particle optics (8 atoms, 5×5×5 k-mesh, 75 bands, k·p interpolation between the k-points): 36 s on 4 vCPUs (Intel Xeon).", "r²SCAN single point with independent-particle optics (8 atoms, 5×5×5 k-mesh, 1 k-point for the optics, 12 empty bands): 16 s on 4 vCPUs (Intel Xeon).", "Together these used 11 vCPU-minutes."]}}